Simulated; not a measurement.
{"formula": "Ca2CrSbO6", "space_group": "P2_1/c", "property": "Raman spectrum", "method": {"name": "harmonic modes at Γ, from force constants by displacements in r²SCAN+U, and Raman tensors by perturbation theory in PBEsol, with Placzek's formula for a powder's areas at 532 nm and 300 K, off resonance", "program": "The DFT code, with our own scripts for the modes, their symmetries and their areas", "known_error": "In our tests on 11 magnets with a gap, ten of them with a U, half of 62 measured Raman lines were met within 1.2%, and nine in ten within 3.8%."}, "notes": ["Strongest means of largest area. Widths aren't calculated, and a narrow line may stand taller.", "At third order the DFT code takes a magnet only in a GGA without a U, whose gap is usually far too narrow, and the response may then be several times too large. So the lines' areas, the permittivity and any longitudinal frequency are unsettled, and nothing that rests on them counts as a value.", "Only a few kinds of bond are examined in naming a mode's motion, so it may also stretch others.", "Scattering by magnons is left out.", "The values leave out spin–orbit coupling.", "The remaining notes are on the crystal's structure and ground state.", "In our tests on oxides, the gap in r²SCAN with a U missed measured ones by 0.5 eV on average, and was about as often too wide as too narrow.", "r²SCAN+U can choose the wrong magnetic order, or give one to a crystal that really has none."], "caution": "Some of these results are doubtful; see the notes after them.", "structure": {"cell": {"a": 5.404, "b": 5.518, "c": 9.386, "beta": 124.93}, "sites": [["Ca", "4e", 0.2376, 0.0485, 0.7493], ["Cr", "2a", 0, 0, 0], ["Sb", "2d", 0.5, 0, 0.5], ["O", "4e", 0.1593, 0.2044, 0.4542], ["O", "4e", 0.2506, 0.7074, 0.4528], ["O", "4e", 0.3403, 0.0266, 0.251]], "relaxed_in": "r²SCAN+U (U = 1 eV on Cr)", "starting_structure": "a calculated one from the Open Quantum Materials Database"}, "values": {"lines_allowed_by_symmetry": 24, "strongest_line_cm-1": null, "strongest_line_percent_of_area": null, "strongest_line_efficiency_1e-9_per_cm_per_sr": null, "total_efficiency_1e-9_per_cm_per_sr": null, "lines": [{"frequency_cm-1": 164, "symmetry": "Ag", "area_percent_of_strongest": null, "kinetic_energy_and_motion": "O 79%, Ca 21%"}, {"frequency_cm-1": 179, "symmetry": "Ag", "area_percent_of_strongest": null, "kinetic_energy_and_motion": "Ca 91%"}, {"frequency_cm-1": 186, "symmetry": "Bg", "area_percent_of_strongest": null, "kinetic_energy_and_motion": "Ca 71%, O 29%"}, {"frequency_cm-1": 197, "symmetry": "Bg", "area_percent_of_strongest": null, "kinetic_energy_and_motion": "O 77%, Ca 23%"}, {"frequency_cm-1": 198, "symmetry": "Ag", "area_percent_of_strongest": null, "kinetic_energy_and_motion": "Ca 82%, O 18%"}, {"frequency_cm-1": 218, "symmetry": "Bg", "area_percent_of_strongest": null, "kinetic_energy_and_motion": "O 88%"}, {"frequency_cm-1": 230, "symmetry": "Bg", "area_percent_of_strongest": null, "kinetic_energy_and_motion": "Ca 75%, O 25%"}, {"frequency_cm-1": 250, "symmetry": "Bg", "area_percent_of_strongest": null, "kinetic_energy_and_motion": "Ca 87%"}, {"frequency_cm-1": 266, "symmetry": "Ag", "area_percent_of_strongest": null, "kinetic_energy_and_motion": "Ca 77%, O 23%"}, {"frequency_cm-1": 280, "symmetry": "Ag", "area_percent_of_strongest": null, "kinetic_energy_and_motion": "O 94%"}, {"frequency_cm-1": 319, "symmetry": "Ag", "area_percent_of_strongest": null, "kinetic_energy_and_motion": "O 86%"}, {"frequency_cm-1": 355, "symmetry": "Bg", "area_percent_of_strongest": null, "kinetic_energy_and_motion": "O 82%, Ca 18%"}, {"frequency_cm-1": 357, "symmetry": "Ag", "area_percent_of_strongest": null, "kinetic_energy_and_motion": "O 92%"}, {"frequency_cm-1": 391, "symmetry": "Bg", "area_percent_of_strongest": null, "kinetic_energy_and_motion": "O 92%"}, {"frequency_cm-1": 437, "symmetry": "Bg", "area_percent_of_strongest": null, "kinetic_energy_and_motion": "O 98%"}, {"frequency_cm-1": 455, "symmetry": "Ag", "area_percent_of_strongest": null, "kinetic_energy_and_motion": "O 100%"}, {"frequency_cm-1": 461, "symmetry": "Ag", "area_percent_of_strongest": null, "kinetic_energy_and_motion": "O 100%"}, {"frequency_cm-1": 486, "symmetry": "Bg", "area_percent_of_strongest": null, "kinetic_energy_and_motion": "O 99%"}, {"frequency_cm-1": 578, "symmetry": "Bg", "area_percent_of_strongest": null, "kinetic_energy_and_motion": "O 100%; stretches Sb–O and Cr–O"}, {"frequency_cm-1": 582, "symmetry": "Ag", "area_percent_of_strongest": null, "kinetic_energy_and_motion": "O 100%; stretches Sb–O and Cr–O"}, {"frequency_cm-1": 583, "symmetry": "Ag", "area_percent_of_strongest": null, "kinetic_energy_and_motion": "O 100%; stretches Sb–O and Cr–O"}, {"frequency_cm-1": 722, "symmetry": "Bg", "area_percent_of_strongest": null, "kinetic_energy_and_motion": "O 98%; stretches Sb–O and Cr–O"}, {"frequency_cm-1": 736, "symmetry": "Bg", "area_percent_of_strongest": null, "kinetic_energy_and_motion": "O 100%; stretches Sb–O and Cr–O"}, {"frequency_cm-1": 753, "symmetry": "Ag", "area_percent_of_strongest": null, "kinetic_energy_and_motion": "O 100%; stretches Sb–O and Cr–O"}], "optical_modes_by_where_symmetry_allows_them": {"Raman": "12Ag + 12Bg", "infrared": "17Au + 16Bu"}, "mean_electronic_permittivity_in_PBEsol": null}, "ground_state": {"method": "r²SCAN+U", "program": "dft", "energy_above_hull_meV_per_atom": 0, "magnetic_order": "ferromagnetic"}, "notes_on_the_results": {"notes": ["By the unsettled areas, the line of largest area, at 753 cm⁻¹ and of symmetry Ag, has an efficiency of 2990 × 10⁻⁹ per cm and steradian, and 84% of the area of all the lines. Together, they have 3542 × 10⁻⁹ per cm and steradian.", "In the vibration at 753 cm⁻¹, with the largest move of an atom taken as 0.1 Å, the first-order changes of length include +0.09 to +0.10 Å for Sb–O (1.98 to 1.99 Å long), −0.10 to −0.09 Å for Cr–O (2.00 to 2.01 Å long) and −0.02 to +0.01 Å for Ca–O (2.32 to 2.72 Å long, and changing most at 2.34).", "For the three strongest lines by the unsettled areas, the sites with at least 15% of the kinetic energy are: O3 (35%), O2 (33%) and O1 (32%) in the Ag line at 753 cm⁻¹; O3 (60%) and O1 (35%) in the Ag line at 583 cm⁻¹; O2 (37%), O1 (35%) and Ca (21%) in the Ag line at 164 cm⁻¹. An element's sites are numbered in the structure's order.", "With a least direct gap of only 0.93 eV in PBEsol, the Raman strengths are rough, and in our test a gap of 1.2 eV gave ZnO the wrong strongest line. They grow fast as a gap narrows, so any error in the gap shows in them, and a laser of 2.33 eV that is near the real gap, or above it, gives other strengths, by resonance.", "A separate calculation of its harmonic spectrum, by frozen waves, found no imaginary mode at its own wavevectors.", "The remaining notes are on the crystal's structure and ground state.", "The gap depends on the magnetic order: on the k-points of the final runs in r²SCAN+U, an order with opposed spins at +2.5 meV per Cr has a gap about 0.3 eV wider than the given order's."]}, "run_times": {"this_property": ["r²SCAN+U finite-difference Γ-point phonons with their ground state (20 atoms, 72 k-points, spin-polarised): 12 min on 16 vCPUs (AMD EPYC).", "PBEsol single point (20 atoms, 36 k-points, spin-polarised): 25 s on 4 vCPUs (Intel Xeon).", "PBEsol single point (20 atoms, 200 k-points, spin-polarised): 24 s on 16 vCPUs (Intel Xeon).", "PBEsol DFPT Raman tensors and χ⁽²⁾ with their ground state (20 atoms, 60 k-points, 192-point k-mesh for the field's response in a reduced basis, spin-polarised): 46 min on 16 vCPUs (Intel Xeon).", "PBEsol single point with band energies, 3 runs (20 atoms, 200 k-points, spin-polarised): from 20 s (bands at 21 k-points) to 36 s (bands at 10 k-points) on 16 vCPUs (Intel Xeon), summing to 88 s.", "Together these used 16 vCPU-hours."]}}